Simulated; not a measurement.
{"formula": "C26H34I2N6Ni", "space_group": "P-1", "property": "Bader charges", "method": {"name": "r²SCAN+rVV10, with Bader's analysis of the density", "program": "our DFT code", "known_error": "In our tests on over 100 crystals, our DFT code's and VASP's mean charges of an element differed by 0.01 e in the median, and by about 0.3 e at most, in perchlorates, where our DFT code's match a calculation with all the electrons."}, "notes": ["Sites are numbered by element in the order of the structure's list, and are given only where an element's atoms differ by 0.05 e or more.", "A Bader charge is not an oxidation state: in a salt it's usually smaller, and in an alloy it also counts how the atoms share the space.", "Our own script averages the atoms' charges, and gives any maximum of the density on a bond between two like atoms of a non-metal or metalloid to those atoms.", "The values leave out spin–orbit coupling.", "The remaining notes are on the crystal's structure and ground state.", "In a crystal of molecules, the gap in r²SCAN+rVV10 was typically 35 to 45% narrower than by G₀W₀ in our tests."], "values": {"mean_charges_e": {"N": -0.57, "H": 0.04, "Ni": 0.54, "C": 0.09, "I": -0.43}, "charges_of_unlike_sites_e": {"N1": -0.83, "N2": -0.81, "N3": -0.08, "H1": 0.05, "H2": 0.06, "H3": 0.06, "H4": 0.07, "H5": 0.06, "H6": 0.06, "H7": 0.05, "H8": 0.08, "H9": -0.01, "H10": 0.0, "H11": 0.08, "H12": 0.01, "H13": 0.01, "H14": 0.03, "H15": 0.0, "H16": 0.01, "H17": 0.09, "C1": -0.04, "C2": -0.03, "C3": -0.05, "C4": -0.04, "C5": -0.04, "C6": 0.0, "C7": 0.34, "C8": 0.37, "C9": 0.34, "C10": 0.3, "C11": 0.02, "C12": 0.03, "C13": -0.02}, "mean_basin_volumes_Å3": {"N": 10.9, "H": 6.6, "Ni": 13.4, "C": 10.1, "I": 49.4}}, "structure": {"cell": {"a": 8.664, "b": 9.575, "c": 9.348, "alpha": 77.95, "beta": 89.49, "gamma": 64.9}, "sites": [["N", "2i", 0.2609, 0.7069, 0.1659], ["N", "2i", 0.3036, 0.5241, 0.0613], ["N", "2i", 0.3541, 0.5526, 0.1797], ["H", "2i", 0.0667, 0.09, 0.4999], ["H", "2i", 0.0614, 0.5429, 0.3239], ["H", "2i", 0.0877, 0.4357, 0.9049], ["H", "2i", 0.0879, 0.8884, 0.7333], ["H", "2i", 0.1418, 0.3044, 0.5285], ["H", "2i", 0.1748, 0.8945, 0.2641], ["H", "2i", 0.2672, 0.7057, 0.3871], ["H", "2i", 0.3065, 0.2995, 0.0926], ["H", "2i", 0.3514, 0.7671, 0.5824], ["H", "2i", 0.3585, 0.9902, 0.3857], ["H", "2i", 0.3858, 0.3626, 0.9276], ["H", "2i", 0.4187, 0.1104, 0.605], ["H", "2i", 0.4258, 0.3389, 0.4173], ["H", "2i", 0.4612, 0.8535, 0.1808], ["H", "2i", 0.4432, 0.3313, 0.6913], ["H", "2i", 0.4883, 0.8392, 0.6436], ["H", "2i", 0.5099, 0.3029, 0.0994], ["Ni", "1a", 0, 0, 0], ["C", "2i", 0.0321, 0.1935, 0.4103], ["C", "2i", 0.0297, 0.4475, 0.3127], ["C", "2i", 0.0561, 0.5402, 0.8175], ["C", "2i", 0.0529, 0.7954, 0.7197], ["C", "2i", 0.0745, 0.3145, 0.4269], ["C", "2i", 0.098, 0.6619, 0.8356], ["C", "2i", 0.1516, 0.7823, 0.0418], ["C", "2i", 0.1812, 0.6577, 0.9724], ["C", "2i", 0.2816, 0.7768, 0.2847], ["C", "2i", 0.3814, 0.3616, 0.0439], ["C", "2i", 0.4513, 0.7881, 0.2886], ["C", "2i", 0.465, 0.8716, 0.4067], ["C", "2i", 0.4696, 0.7801, 0.5619], ["I", "2i", 0.2263, 0.0708, 0.8847]], "relaxed_in": "r²SCAN+rVV10", "starting_structure": "a measured one from the Crystallography Open Database"}, "ground_state": {"method": "r²SCAN+rVV10", "program": "our DFT code", "energy_above_hull_meV_per_atom": 194, "magnetic_order": "none"}, "notes_on_the_results": {"notes": ["The basins leave out 3% of the cell, where the density is under 0.001 electrons per bohr³."]}, "run_times": {"this_property": ["Our DFT code, r²SCAN+rVV10 single point with Bader charges (69 atoms, 64 k-points): 63 s on 16 vCPUs (Intel Xeon)."]}}